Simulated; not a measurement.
{"formula": "Ba2Cu2FeO6", "space_group": "C2/m", "property": "electric field gradients and quadrupole couplings", "method": {"name": "r²SCAN+U (U = 3 eV on Cu and 2.5 eV on Fe)", "program": "dft", "known_error": "In our tests on 74 crystals, none a known magnet or with a U, 83 quadrupole couplings lay typically 10% from the measured ones, but small ones can be far off, and in four salts with nearly degenerate d orbitals Fe's Mössbauer splittings were mostly 1.6 to 3 times too large."}, "notes": ["The gradients are for atoms at rest. Vzz is the tensor's principal value of largest size. A coupling is the size of eQVzz/h, for the isotope's tabulated quadrupole moment Q (Stone, IAEA, INDC(NDS)-0833, 2021). A site's number counts its element's sites in the structure's order.", "The gradients are those of the magnetic state, whose order, uneven filling of the orbitals or slight distortion can give a site a gradient or an asymmetry that the structure's symmetry forbids. Where it makes a site's atoms differ, the largest is given. An NQR line leaves out the hyperfine field of that order, which would split it.", "The remaining notes are on the crystal's structure and ground state.", "r²SCAN+U can choose the wrong magnetic order, or give one to a crystal that really has none.", "With a U, an order of the d orbitals can distort a crystal far more than it really does."], "caution": "Some of these results are doubtful; see the notes after them.", "structure": {"cell": {"a": 10.198, "b": 5.725, "c": 6.695, "beta": 128.44}, "sites": [["Ba", "4i", 0.236, 0, 0.6752], ["Cu", "4i", 0.4047, 0, 0.249], ["Fe", "2a", 0, 0, 0], ["O", "4i", 0.2407, 0, 0.2824], ["O", "8j", 0.0165, 0.2374, 0.8007]], "relaxed_in": "r²SCAN+U (U = 3 eV on Cu and 2.5 eV on Fe)", "starting_structure": "a calculated one from the Alexandria database"}, "values": {"sites": {"Ba": {"Vzz_1e21_V_per_m2": 4.57, "asymmetry": 0.66, "isotope": "137Ba", "quadrupole_coupling_size_MHz": 26.1, "highest_NQR_line_MHz": 14.0}, "Cu": {"Vzz_1e21_V_per_m2": 3.92, "asymmetry": 0.97, "isotope": "63Cu", "quadrupole_coupling_size_MHz": 20.9, "highest_NQR_line_MHz": 12.0}, "Fe": {"Vzz_1e21_V_per_m2": -1.32, "asymmetry": 0.24}, "O1": {"Vzz_1e21_V_per_m2": 7.15, "asymmetry": 0.27, "isotope": "17O", "quadrupole_coupling_size_MHz": 4.42, "highest_NQR_line_MHz": 1.31}, "O2": {"Vzz_1e21_V_per_m2": 9.91, "asymmetry": 0.4, "isotope": "17O", "quadrupole_coupling_size_MHz": 6.14, "highest_NQR_line_MHz": 1.79}}}, "ground_state": {"method": "r²SCAN+U", "program": "dft", "energy_above_hull_meV_per_atom": 148, "magnetic_order": "ferrimagnetic"}, "notes_on_the_results": {"notes": ["By Löwdin's projections, Cu's d orbitals hold 9.35 electrons, and dxy + dx²−y² − (dxz + dyz)/2 − dz² is +0.22, with z along the axis of Vzz. These counts move charge from anions to cations, so they compare only between sites with like neighbours, and to about 0.03 electron. A positive imbalance makes Vzz more positive, but uneven p orbitals, which aren't counted, often outweigh it.", "At Ba, Fe, O1 and O2, a coarser mesh of k-points may change the gradient by up to a quarter, or by 0.04 × 10²¹ V/m² where it is small.", "Where the asymmetry is near 1, Vzz's sign and axis say little.", "The remaining notes are on the crystal's structure and ground state.", "The crystal's relaxation began in space group R-3m with 11 atoms in the primitive cell, and didn't keep that symmetry.", "The electrons with a U may settle in several states, and this is the lowest that a search found in this cell.", "The crystal comes out as a metal with its U, which suits insulators: a U favours moments, and an order of charges or orbitals that would open a gap can be missed."]}, "run_times": {"this_property": ["r²SCAN+U single point with electric field gradients, 2 runs (11 atoms, spin-polarised): 40 s (600 k-points) and 67 s (1,210 k-points) on 16 vCPUs (AMD EPYC).", "r²SCAN+U single point (11 atoms, 600 k-points, spin-polarised): 82 s on 16 vCPUs (AMD EPYC).", "Together these used 50 vCPU-minutes."]}}